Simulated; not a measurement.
{"formula": "AgAuIn2O4", "space_group": "P-6m2", "property": "phonon spectrum", "method": {"name": "harmonic phonons by finite displacements in r²SCAN", "program": "The DFT code for the forces and phonopy 4.13 for the interpolation, with our own scripts for the force constants and sums", "known_error": "In our tests on crystals that r²SCAN makes metals without moments, the entropy at 298 K was typically 2% from the measured one and at worst 13% too low (13 crystals), the highest optical frequency at Γ, without any longitudinal shift, typically 4% and at worst 14% (14), and the zone's boundary wasn't tested."}, "notes": ["The force constants are from frozen waves at 4 distinct wavevectors, on a superlattice that is at least 6 Å across. The softest waves were calculated again with more k-points.", "The electrons are smeared by 0.15 eV, which weakens any anomaly that comes from the Fermi surface.", "On a superlattice under 10 Å across the displacements may be off by 5% or more, since it has few of the long waves on which they rest.", "The sums over the modes are given whether or not the crystal survives to each temperature, and leave out anharmonicity, thermal expansion and the electrons' part.", "The k-points can move a metal's low modes far: in our tests a denser mesh raised one by half in one metal, and made a large imaginary one real in another.", "An instability that the Fermi surface causes between the calculated wavevectors could be missed, as could a weak one to a uniform strain.", "The Debye temperature is that of a Debye spectrum with the same mean frequency, and can lie far from the usual one, which rests on the sound waves.", "The dispersion's lines are in the reciprocal axes of the conventional cell, and run from Γ up to the wave that doubles the primitive cell. A point with * is interpolated, which is least sure for the lowest branches, and can make a real mode imaginary. On a superlattice under 10 Å across, a low mode with * can be off by half or more, as one was in our test of HfVGe.", "The values leave out spin–orbit coupling.", "The remaining notes are on the crystal's structure and ground state.", "r²SCAN puts Cu's and Ag's filled d levels too high, so such a compound's gap is typically 0.8 to 1.5 eV too narrow, and can close."], "caution": "Some of these results are doubtful; see the notes after them.", "structure": {"cell": {"a": 3.301, "c": 12.506}, "sites": [["Ag", "1a", 0, 0, 0], ["Au", "1d", "1/3", "2/3", 0.5], ["In", "2i", "2/3", "1/3", 0.2519], ["O", "2g", 0, 0, 0.1667], ["O", "2h", "1/3", "2/3", 0.336]], "relaxed_in": "r²SCAN", "starting_structure": "a calculated one from the Open Quantum Materials Database"}, "values": {"has_imaginary_modes": false, "highest_frequency_cm-1": 659, "optical_frequencies_at_gamma_cm-1": [30, 30, 62, 62, 89, 89, 150, 163, 228, 341, 341, 357, 357, 357, 357, 387, 387, 524, 592, 628, 659], "frequencies_at_zone_boundary_cm-1": {"A": [14, 14, 20, 20, 73, 73, 75, 82, 82, 92, 199, 221, 343, 343, 352, 352, 361, 361, 387, 387, 556, 595, 642, 654], "M": [56, 60, 63, 70, 87, 115, 124, 129, 135, 152, 259, 268, 320, 350, 412, 419, 430, 437, 451, 453, 535, 556, 573, 590], "L": [57, 60, 62, 65, 99, 107, 125, 130, 133, 152, 262, 264, 332, 337, 417, 420, 428, 430, 450, 464, 530, 555, 579, 587]}, "dispersion_cm-1": {"(ζ, 0, 0)": {"ζ = 0": [0, 0, 0, 30, 30, 62, 62, 89, 89, 150, 163, 228, 341, 341, 357, 357, 357, 357, 387, 387, 524, 592, 628, 659], "ζ = 1/8*": [12, 32, 54, 55, 62, 62, 93, 95, 122, 155, 157, 219, 332, 348, 354, 369, 371, 382, 396, 407, 525, 580, 620, 651], "ζ = 1/4*": [40, 51, 59, 63, 66, 92, 110, 123, 136, 190, 193, 210, 324, 350, 377, 391, 399, 412, 420, 442, 530, 551, 599, 628], "ζ = 3/8*": [57, 58, 63, 69, 71, 119, 121, 124, 128, 168, 242, 251, 321, 350, 406, 407, 426, 428, 443, 456, 535, 545, 580, 603], "ζ = 1/2": [56, 60, 63, 70, 87, 115, 124, 129, 135, 152, 259, 268, 320, 350, 412, 419, 430, 437, 451, 453, 535, 556, 573, 590]}, "(ζ, ζ, 0)": {"ζ = 0": [0, 0, 0, 30, 30, 62, 62, 89, 89, 150, 163, 228, 341, 341, 357, 357, 357, 357, 387, 387, 524, 592, 628, 659], "ζ = 1/6*": [47, 55, 60, 63, 66, 117, 123, 123, 137, 187, 202, 214, 348, 356, 367, 384, 411, 426, 432, 446, 533, 543, 592, 620], "ζ = 1/4*": [49, 63, 66, 68, 75, 109, 118, 149, 179, 182, 234, 241, 365, 382, 387, 403, 419, 432, 452, 468, 527, 548, 570, 591], "ζ = 1/3*": [40, 63, 68, 68, 86, 101, 110, 141, 220, 222, 224, 225, 381, 401, 405, 405, 412, 416, 458, 475, 523, 556, 562, 578], "ζ = 1/2": [56, 60, 63, 70, 87, 115, 124, 129, 135, 152, 259, 268, 320, 350, 412, 419, 430, 437, 451, 453, 535, 556, 573, 590]}, "(0, 0, ζ)": {"ζ = 0": [0, 0, 0, 30, 30, 62, 62, 89, 89, 150, 163, 228, 341, 341, 357, 357, 357, 357, 387, 387, 524, 592, 628, 659], "ζ = 1/8*": [4, 4, 22, 29, 29, 63, 63, 89, 89, 139, 174, 227, 341, 341, 356, 356, 359, 359, 387, 387, 529, 593, 629, 659], "ζ = 1/4*": [8, 8, 26, 26, 43, 67, 67, 87, 87, 121, 186, 225, 342, 342, 354, 354, 360, 360, 387, 387, 540, 593, 633, 659], "ζ = 3/8*": [12, 12, 22, 22, 62, 71, 71, 84, 84, 104, 195, 222, 342, 342, 353, 353, 361, 361, 387, 387, 552, 594, 639, 656], "ζ = 1/2": [14, 14, 20, 20, 73, 73, 75, 82, 82, 92, 199, 221, 343, 343, 352, 352, 361, 361, 387, 387, 556, 595, 642, 654]}}, "density_of_states": {"bin_width_cm-1": 40, "percent_of_modes": [1, 19, 9, 9, 5, 4, 3, 0, 7, 8, 13, 6, 0, 8, 6, 3, 0]}, "mean_frequency_cm-1": 288, "mean_frequency_by_element_cm-1": {"Ag": 105, "Au": 92, "In": 173, "O": 440}, "debye_temperature_of_the_mean_frequency_K": 552, "widest_gap_cm-1": 52, "branch_groups": [{"branches": 12, "range_cm-1": [0, 268], "kinetic_energy_percent": {"In": 46, "Au": 24, "Ag": 24}}, {"branches": 8, "range_cm-1": [320, 475], "kinetic_energy_percent": {"O": 94}}, {"branches": 4, "range_cm-1": [519, 659], "kinetic_energy_percent": {"O": 96}}], "zero_point_energy_meV_per_atom": 53.5, "vibrational_free_energy_meV_per_atom": {"50 K": 53, "100 K": 49, "200 K": 34, "298 K": 11, "600 K": -99, "1000 K": -301}, "vibrational_entropy_J_per_K_mol_atoms": {"50 K": 3.8, "100 K": 9.5, "200 K": 19.1, "298 K": 26.6, "600 K": 42.2, "1000 K": 54.5}, "isochoric_heat_capacity_J_per_K_mol_atoms": {"50 K": 6.0, "100 K": 10.6, "200 K": 17.1, "298 K": 20.5, "600 K": 23.6, "1000 K": 24.4}, "isochoric_specific_heat_at_298_K_J_per_g_K": 0.274, "mean_on_site_force_constant_N_per_m": {"Ag": 126, "Au": 170, "In": 260, "O": 195}, "rms_displacement_along_one_axis_at_298_K_Å": {"Ag": 0.123, "Au": 0.095, "In": 0.079, "O": 0.085}, "rms_displacement_along_one_axis_at_0_K_Å": {"Ag": 0.046, "Au": 0.035, "In": 0.034, "O": 0.053}, "rms_displacement_by_axis_at_298_K_Å": {"Ag": {"c": 0.078, "perpendicular to c": 0.14}, "Au": {"c": 0.077, "perpendicular to c": 0.103}, "In": {"c": 0.097, "perpendicular to c": 0.068}, "O": {"c": 0.082, "perpendicular to c": 0.087}}}, "ground_state": {"method": "r²SCAN", "program": "dft", "energy_above_hull_meV_per_atom": 19, "magnetic_order": "none"}, "notes_on_the_results": {"notes": ["The zone's boundary is listed only where a wave doubles the cell. The softest mode there has 45% of its kinetic energy on In, 42% on Au and 12% on O, and moves the atoms mostly perpendicular to c.", "It's calculated as a metal, without LO–TO splitting, so if the real crystal has a gap, the top of each band of modes may be too low.", "The remaining notes are on the crystal's structure and ground state.", "Spin–orbit coupling takes the ground state's density of states at the Fermi level from 0.02 to 0.11 per eV per atom."]}, "run_times": {"this_property": ["r²SCAN single point, 2 runs (8 atoms): 25 s (1,024 k-points) and 38 s (2,400 k-points) on 4 vCPUs (AMD EPYC).", "r²SCAN single point, 34 runs: from 15 s (8 atoms, 1,024 k-points) to 2.0 min (16 atoms, 1,200 k-points) on 16 vCPUs (AMD EPYC), summing to 28 min.", "phonopy, phonon spectrum and thermal properties from given force constants (8 atoms): 2 s on 4 vCPUs (AMD EPYC).", "phonopy, phonon density of states from given force constants (8 atoms): 2 s on 4 vCPUs (AMD EPYC).", "phonopy, phonon dispersion from given force constants (8 atoms): 1 s on 4 vCPUs (AMD EPYC).", "Together these used 7.6 vCPU-hours."]}}